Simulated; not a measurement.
{"material": "amorphous SiO₂/largely crystalline HfO₂ with an oxide layer of 75% Sn and 25% Y", "family": "dipole layers between amorphous silica and largely crystalline hafnia", "design": {"dopant": "Sn", "codopant": "Y", "share": 25}, "added_cations_1e14_per_cm2": {"Sn": 5.44, "Y": 1.81}, "method": "Learned potentials made this structure. NEP89 quenched the two films, and PET-MAD relaxed them, and then, with every mass set to 25 u, melted the middle of the stack at 5000 K, held it at 3200 K for 4.5 ps, cooled it to 1400 K in 9 ps and then to 100 K, and relaxed it. r²SCAN at 500 eV (PAW, Γ point, dipole correction) then relaxed it for up to 12 steps, towards 0.12 eV/Å. Atoms tagged 0 stayed where the potentials put them, and those tagged 2 moved as one body. The undoped stacks' and crystalline oxides' values were calculated beforehand in the DFT code, with the same PAW files. A threshold shift is the vacuum step of a blank, which is the same stack with a layer of HfO₂, less this stack's.", "check_against_measurements": "This method missed its check: for six elements, differences between mean shifts were 0.32 V off, where 0.25 was allowed and predicting no change gives 0.44. That supports a large change's direction, and not its size. The other quantities are unchecked. No measured shift was compared for Sn. Measured with Y alone, in other stacks: −0.14 V for 0.1 nm of its oxide, and −0.22 V for 0.7 nm (Zheng et al., IEEE Transactions on Electron Devices, 2022).", "limits": "There is no silicon channel, gate metal or fixed charge, and the layer was put at the interface by hand. The potentials have no explicit long-range electrostatics. PET-MAD's energies favour large dipoles more than r²SCAN's do, so it probably exaggerates differences between layers. The slab's free faces can set its gap. The melt's height is fixed by an assumed volume for each oxide, which the added thickness mostly repeats.", "note": "This is one small glass. Its step scatters from glass to glass by 0.6 to 1.2 V, depending on the layer, so only the mean of many is a prediction. A state's shares are as the DFT code divides it among the atoms, and another division would give other shares.", "zero_of_the_shifts": "The blank only adds HfO₂ to HfO₂, which should shift nothing, yet its vacuum step lies 0.26 ± 0.05 V from that of the stack with no layer, for an unknown cause. So the zero of these shifts is unsure by about that much, and those from the blank were mostly more negative than the measured ones. This layer's mean shift is negative from the blank and positive from the stack with no layer, so the calculation doesn't show which way it moves a threshold.", "threshold_shift_of_all_cells_V": {"mean": -0.056, "standard_error": 0.067, "cells": 123, "mean_from_the_stack_with_no_layer": 0.187}, "r2SCAN": {"vacuum_step_hafnia_less_silica_eV": -2.014, "slab_gap_eV": 3.546, "highest_filled_state_shares": {"Si": 0.0, "O": 0.95, "Hf": 0.03, "Sn": 0.01, "Y": 0.01}, "lowest_empty_state_shares": {"Si": 0.02, "O": 0.6, "Hf": 0.07, "Sn": 0.3, "Y": 0.01}, "threshold_shift_V": -0.291, "largest_force_left_eV_per_angstrom": 0.434, "dopants": {"Sn": {"effective_coordination_number": 5.12, "oxygen_bond_angstrom": 2.032, "share_of_its_oxygens_on_Si": 0.42, "share_of_its_oxygens_on_Hf": 0.46}, "Y": {"effective_coordination_number": 5.25, "oxygen_bond_angstrom": 2.262, "share_of_its_oxygens_on_Si": 0.6, "share_of_its_oxygens_on_Hf": 0.2}}, "Si_O_Si_bridges": 40, "oxygens_on_one_Si": 16, "O_O_bonds": 0}, "structure_from_the_learned_potentials": {"cell_angstrom": [10.5, 10.5, 30.0], "elements": "Si O Si Si Si O O Si O O Si O O O O O Si O Si O O O O Si O Si Si O O O O Si O O O Si Si Si O O O Si Si Si Si O Si O O O O O O Si O O Si O O O O O O O O O Si O O Si O O Hf Hf O O O O Hf O Hf O O O O O O O Hf O O O O Hf Hf O O O Hf Hf O O Hf Hf O O O Hf O O O O O O O Hf Hf O Hf O O O O O O O O Hf O Hf O Hf Hf O O Hf O Hf O Hf O Hf Hf O Sn Y O O O O O Y O O O Sn Sn O O O Sn Sn O O O Sn O", "tags": "00010100000110000111010101100011010000111011011010101100001101001110101121222121112211121121222212212221221122112221221111221112121121122122111111111111111111111111111", "positions_angstrom": [[4.517, 4.554, 6.478], [3.075, 4.313, 7.172], [4.161, 9.939, 6.496], [5.569, 0.233, 11.477], [8.043, 7.101, 6.561], [4.303, 0.558, 10.517], [4.951, 3.144, 5.822], [3.866, 0.668, 8.976], [1.1, 3.578, 8.839], [8.564, 9.489, 8.927], [5.426, 1.963, 6.839], [6.839, 10.309, 10.568], [5.975, 1.56, 12.35], [9.339, 2.092, 8.567], [1.422, 2.11, 6.731], [8.844, 5.83, 5.965], [1.598, 0.598, 7.312], [5.608, 3.068, 14.537], [0.664, 2.088, 14.375], [5.319, 6.211, 12.619], [9.036, 8.365, 6.623], [1.31, 5.272, 15.411], [6.899, 2.22, 7.405], [8.693, 7.437, 17.189], [2.257, 0.732, 8.79], [4.73, 5.791, 11.17], [8.334, 9.731, 10.474], [7.51, 6.721, 8.059], [4.508, 1.939, 8.193], [8.569, 0.456, 6.67], [0.644, 7.217, 11.17], [9.587, 7.196, 11.731], [5.689, 4.797, 7.585], [9.141, 9.579, 19.572], [2.621, 10.382, 6.276], [6.006, 6.187, 8.358], [9.541, 4.578, 6.68], [8.461, 1.982, 7.186], [3.287, 6.522, 10.863], [5.725, 6.14, 9.935], [8.566, 8.294, 11.161], [9.264, 9.726, 7.46], [1.105, 4.708, 13.86], [2.061, 6.853, 11.87], [1.624, 3.633, 7.286], [10.117, 1.668, 13.227], [9.877, 0.145, 12.738], [5.227, 0.574, 6.024], [1.367, 0.767, 14.928], [0.638, 4.596, 6.421], [1.96, 5.562, 12.827], [5.017, 7.252, 7.637], [8.667, 10.045, 13.649], [1.82, 9.107, 13.957], [9.304, 4.631, 8.314], [4.519, 5.859, 5.488], [5.155, 7.275, 6.01], [0.322, 10.137, 7.504], [6.67, 8.657, 14.788], [1.159, 8.312, 15.224], [6.736, 7.377, 5.626], [8.697, 6.562, 15.839], [4.384, 8.617, 5.589], [4.37, 9.854, 8.135], [9.408, 0.222, 11.194], [9.817, 3.48, 10.79], [9.134, 4.344, 11.994], [8.979, 3.137, 6.164], [5.355, 9.652, 12.627], [10.008, 3.449, 9.199], [1.722, 3.194, 13.83], [10.097, 4.53, 13.298], [3.632, 2.953, 22.992], [1.656, 6.67, 20.29], [8.875, 1.542, 22.507], [3.634, 1.58, 24.467], [1.885, 4.07, 22.69], [3.729, 2.902, 20.874], [0.133, 2.956, 22.988], [2.272, 5.362, 17.845], [5.481, 1.715, 20.375], [10.486, 2.858, 15.648], [5.381, 1.542, 22.506], [3.63, 6.84, 24.438], [3.812, 0.484, 20.116], [10.394, 0.713, 17.376], [7.326, 3.58, 17.035], [1.887, 9.327, 22.678], [5.2, 7.061, 20.339], [1.341, 10.41, 19.686], [7.133, 4.401, 24.511], [8.168, 5.3, 19.582], [3.629, 4.398, 24.512], [0.136, 8.21, 22.958], [5.381, 5.548, 24.076], [8.881, 4.068, 22.696], [7.789, 1.293, 15.805], [3.638, 9.636, 24.496], [8.886, 0.286, 24.084], [2.119, 6.993, 16.486], [5.38, 4.068, 22.7], [0.135, 4.401, 24.505], [7.135, 8.207, 22.963], [9.457, 3.802, 19.801], [0.132, 6.84, 24.43], [5.378, 6.795, 22.484], [3.082, 2.662, 16.339], [8.924, 7.139, 20.224], [5.39, 9.325, 22.681], [1.885, 6.8, 22.48], [9.859, 7.311, 18.322], [10.136, 3.816, 17.954], [7.13, 1.582, 24.468], [0.137, 9.638, 24.496], [0.135, 1.582, 24.458], [0.151, 9.537, 18.27], [3.637, 8.208, 22.96], [7.13, 6.841, 24.439], [8.462, 0.719, 20.522], [3.373, 5.666, 20.345], [5.079, 0.885, 16.041], [2.168, 2.967, 18.823], [8.877, 6.797, 22.481], [7.139, 9.637, 24.502], [7.099, 7.771, 20.834], [5.619, 5.239, 19.602], [8.687, 1.96, 19.01], [1.884, 5.548, 24.069], [5.096, 2.574, 18.568], [7.13, 2.954, 22.993], [0.166, 2.539, 20.874], [3.332, 9.331, 19.11], [8.882, 5.548, 24.071], [1.838, 7.892, 18.538], [3.426, 8.124, 20.863], [5.388, 0.286, 24.085], [1.888, 1.544, 22.505], [1.441, 3.744, 17.005], [8.885, 9.325, 22.679], [1.888, 0.286, 24.082], [6.662, 0.136, 20.321], [2.031, 1.648, 20.361], [9.03, 2.116, 16.975], [7.752, 3.719, 12.46], [6.775, 5.222, 17.985], [4.801, 7.921, 13.919], [4.906, 4.754, 17.168], [3.27, 9.753, 14.426], [0.106, 5.425, 20.348], [7.234, 2.695, 20.917], [8.908, 5.798, 11.33], [6.551, 0.418, 14.36], [9.691, 7.35, 13.328], [9.041, 8.938, 16.61], [3.774, 7.16, 15.707], [3.85, 4.229, 19.033], [3.099, 0.657, 15.899], [0.727, 9.766, 12.933], [2.608, 9.954, 17.336], [2.559, 8.028, 12.892], [5.365, 2.868, 16.497], [8.604, 8.263, 14.666], [4.634, 4.146, 11.274], [0.171, 7.977, 20.897], [4.888, 8.204, 18.779], [5.839, 3.547, 12.689], [7.305, 7.141, 17.986]]}, "structure_after_r2SCAN": {"cell_angstrom": [10.5, 10.5, 30.0], "elements": "Si O Si Si Si O O Si O O Si O O O O O Si O Si O O O O Si O Si Si O O O O Si O O O Si Si Si O O O Si Si Si Si O Si O O O O O O Si O O Si O O O O O O O O O Si O O Si O O Hf Hf O O O O Hf O Hf O O O O O O O Hf O O O O Hf Hf O O O Hf Hf O O Hf Hf O O O Hf O O O O O O O Hf Hf O Hf O O O O O O O O Hf O Hf O Hf Hf O O Hf O Hf O Hf O Hf Hf O Sn Y O O O O O Y O O O Sn Sn O O O Sn Sn O O O Sn O", "tags": "00010100000110000111010101100011010000111011011010101100001101001110101121222121112211121121222212212221221122112221221111221112121121122122111111111111111111111111111", "positions_angstrom": [[4.517, 4.554, 6.478], [3.075, 4.313, 7.172], [4.161, 9.939, 6.496], [5.511, 0.211, 11.545], [8.043, 7.101, 6.561], [4.297, 0.565, 10.53], [4.951, 3.144, 5.822], [3.866, 0.668, 8.976], [1.1, 3.578, 8.839], [8.564, 9.489, 8.927], [5.426, 1.963, 6.839], [6.828, 10.362, 10.658], [5.825, 1.496, 12.558], [9.339, 2.092, 8.567], [1.422, 2.11, 6.731], [8.844, 5.83, 5.965], [1.598, 0.598, 7.312], [5.132, 3.807, 14.549], [0.535, 2.071, 14.35], [5.192, 6.186, 12.566], [9.036, 8.365, 6.623], [1.171, 5.308, 15.288], [6.899, 2.22, 7.405], [8.366, 7.478, 17.244], [2.257, 0.732, 8.79], [4.664, 5.726, 11.113], [8.291, 9.72, 10.47], [7.51, 6.721, 8.059], [4.508, 1.939, 8.193], [8.569, 0.456, 6.67], [0.569, 7.177, 11.062], [9.523, 7.146, 11.661], [5.689, 4.797, 7.585], [8.817, 10.138, 19.775], [2.621, 10.382, 6.276], [6.006, 6.187, 8.358], [9.541, 4.578, 6.68], [8.461, 1.982, 7.186], [3.212, 6.434, 10.759], [5.697, 6.116, 9.926], [8.5, 8.279, 11.163], [9.264, 9.726, 7.46], [0.978, 4.685, 13.764], [1.983, 6.767, 11.754], [1.624, 3.633, 7.286], [10.065, 1.649, 13.153], [9.895, 0.115, 12.687], [5.227, 0.574, 6.024], [1.231, 0.773, 14.959], [0.638, 4.596, 6.421], [1.827, 5.451, 12.666], [5.017, 7.252, 7.637], [8.783, 9.96, 13.687], [1.761, 9.019, 13.833], [9.304, 4.631, 8.314], [4.519, 5.859, 5.488], [5.155, 7.275, 6.01], [0.322, 10.137, 7.504], [6.801, 8.421, 14.663], [0.916, 8.355, 15.089], [6.736, 7.377, 5.626], [9.0, 6.643, 16.014], [4.384, 8.617, 5.589], [4.37, 9.854, 8.135], [9.386, 0.191, 11.166], [9.76, 3.462, 10.782], [9.006, 4.31, 11.952], [8.979, 3.137, 6.164], [5.306, 9.558, 12.633], [10.008, 3.449, 9.199], [1.614, 3.179, 13.847], [9.956, 4.482, 13.266], [3.128, 3.087, 23.131], [1.286, 6.984, 20.447], [8.372, 1.676, 22.646], [3.13, 1.715, 24.606], [1.381, 4.205, 22.829], [3.198, 3.04, 20.972], [-0.37, 3.091, 23.127], [2.033, 5.407, 17.715], [4.976, 1.812, 20.475], [10.298, 2.848, 15.574], [4.877, 1.677, 22.645], [3.126, 6.975, 24.576], [3.347, 0.55, 20.332], [9.945, 0.853, 17.434], [6.923, 3.586, 17.009], [1.384, 9.462, 22.817], [4.732, 7.107, 20.459], [1.041, 10.541, 19.587], [6.629, 4.536, 24.65], [7.923, 5.224, 19.567], [3.125, 4.533, 24.652], [-0.368, 8.345, 23.098], [4.877, 5.683, 24.215], [8.377, 4.202, 22.835], [7.685, 1.501, 15.52], [3.135, 9.771, 24.636], [8.382, 0.421, 24.223], [1.851, 7.037, 16.423], [4.877, 4.203, 22.839], [-0.369, 4.535, 24.644], [6.632, 8.342, 23.102], [9.527, 3.983, 19.563], [-0.372, 6.975, 24.569], [4.874, 6.93, 22.623], [2.875, 2.644, 16.378], [8.5, 7.005, 20.483], [4.886, 9.46, 22.82], [1.381, 6.935, 22.619], [9.212, 7.587, 18.625], [9.871, 4.072, 17.651], [6.626, 1.717, 24.607], [-0.367, 9.773, 24.636], [-0.369, 1.716, 24.596], [-0.426, 9.701, 18.433], [3.133, 8.343, 23.099], [6.626, 6.975, 24.578], [7.994, 1.227, 20.573], [2.899, 5.793, 20.291], [4.964, 1.1, 15.717], [1.615, 3.109, 18.894], [8.373, 6.932, 22.62], [6.636, 9.772, 24.641], [6.669, 7.744, 20.9], [5.237, 5.299, 19.726], [8.32, 2.405, 18.99], [1.38, 5.683, 24.208], [4.629, 2.656, 18.639], [6.626, 3.089, 23.132], [-0.321, 2.606, 20.955], [2.94, 9.464, 19.141], [8.378, 5.683, 24.21], [1.414, 8.028, 18.56], [2.946, 8.231, 20.982], [4.884, 0.421, 24.224], [1.385, 1.679, 22.644], [1.228, 3.798, 16.865], [8.381, 9.46, 22.818], [1.384, 0.421, 24.221], [6.271, 0.38, 20.265], [1.594, 1.742, 20.463], [8.73, 2.3, 16.878], [7.612, 3.689, 12.407], [6.42, 5.146, 18.131], [4.791, 7.798, 13.926], [4.58, 4.822, 17.276], [3.162, 9.693, 14.358], [-0.206, 5.622, 20.479], [6.637, 2.844, 21.073], [8.804, 5.766, 11.277], [6.605, 0.167, 14.376], [9.702, 7.248, 13.256], [8.7, 9.013, 16.694], [3.504, 7.206, 15.667], [3.436, 4.311, 19.06], [3.02, 0.661, 15.756], [0.784, 9.791, 12.79], [2.772, 10.077, 17.31], [2.484, 7.895, 12.839], [5.005, 3.037, 16.381], [8.818, 8.197, 14.708], [4.613, 4.085, 11.235], [-0.352, 8.14, 21.012], [4.489, 8.25, 18.928], [5.71, 3.513, 12.747], [6.892, 6.967, 17.609]]}, "run_times": ["melt and quench of 2 cells with the learned potential PET-MAD, 64 runs (167 atoms): 2,192 to 5,399 s each on 4 vCPUs (AMD EPYC, Intel Xeon).", "r²SCAN relaxation, 127 runs (167 atoms): 117 to 1,279 s each on 16 vCPUs (AMD EPYC, Intel Xeon).", "HSE06 single point, 4 runs (167 atoms): 496 to 995 s each on 16 vCPUs (AMD EPYC, Intel Xeon)."]}